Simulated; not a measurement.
{"reaction": "[Ag(C₃H₄N₂)(OH)] + C₃H₃N₂⁻ ⇌ [Ag(C₃H₃N₂)₂]⁻ + H₂O", "what": "Binding of C₃H₃N₂⁻, to give Ag(I) with 2 × imidazole, at a net charge of −1", "ligand": {"name": "imidazole", "as_a_neutral_molecule": "C₃H₄N₂", "SMILES_without_its_movable_protons,_and_with_its_donors_numbered": "c1c[n-:1]c[n:2]1"}, "about": "An equilibrium in water at 25 °C and infinite dilution, of the sort that decides what wet etches, cleans and polishes dissolve and keep in solution. A complex here has one central atom, and is given in its lowest form found, with whatever number of bound waters that has. Ions and ligands are crossed to fill series, so many of these species would really precipitate, polymerise or react further, or form too slowly to be seen, and none of that is considered.", "series": ["Binding of C₃H₃N₂⁻, to give M(I) with 2 × imidazole, at a net charge of −1", "Binding of L, with a charge of −1, to give Ag(I) with 2 × L, at a net charge of −1", "Binding of C₃H₃N₂⁻, to give Ag(I) with n × imidazole, at a net charge of +1 − n"], "method": {"solvent": "There are two models of the water, both inside a continuum. The fuller one gives each solute 12 explicit outer waters, beyond any that are bound to its centre. The other has no outer waters. The continuum has no hydrogen bonds, and hydrates small or highly charged ions too weakly, so without outer waters a reaction that neutralises charge is often too favourable by many powers of ten.", "structures": "The learned potential OrbMol-v2, with a cheap continuum and corrections from DFT, searched the number of bound waters, the donors, the protons' places, the shape and the conformation. The lowest forms were then relaxed in B3LYP-D4 by PySCF, in C-PCM water with SMD's radii, with def2-SVP on H to F, def2-TZVP on heavier atoms (less the main groups' f functions), and diffuse functions on N, chalcogens and halogens. They were ranked by their free energy in ωB97M-V, the main method, less 8 kJ/mol for each bound water, which is our estimate of its gain from outer waters. The lowest was given outer waters, as were any close second and any likely form with one or two more bound waters, which may last only among outer ones. The lowest of those was then taken, by that method and the potential's vibrations, or by DFT's own where those were in doubt. It's used in every method. The model with no outer waters uses the form from which that cluster was begun, which needn't be its own lowest. Except under its clusters, a species is described below as it is with no outer waters.", "outer_waters": "The learned potential searched about 250 arrangements of the outer waters on that form, and B3LYP-D4 relaxed the whole of the likeliest cluster in which the solute keeps its protons and ligands. Its vibrations are from one-sided differences of DFT's forces, less the potential's estimate of their anharmonic error. A solute X has the chemical potential of X(H₂O)₁₂, less that of (H₂O)₁₂ at a twelfth of the liquid's concentration. One minimum so stands for the liquid's many arrangements. Bound waters may come off as it relaxes, which leaves more than 12 outer ones, and those further ones are subtracted at water's own chemical potential. The solute's conformation isn't searched again among the waters, so it may keep an inner hydrogen bond that they would really open. A free ligand, or an ion with only water's ligands, usually has the mean of two or three independent searches. Any CCSD(T) value with outer waters is ωB97M-V's, plus what CCSD(T) changes in the reaction without them, in which each proton is for this counted as H₃O⁺ less H₂O. There is none if a species has another form among the waters.", "free_energies": "All methods share the terms for nuclear motion: a rigid rotor with B3LYP-D4's unscaled harmonic vibrations, from differences of its forces, with Grimme's free-rotor entropy for modes under about 100 cm⁻¹. Small imaginary wavenumbers, which waters' nearly free turns often give, count as real. The terms include the spin's multiplicity and the symmetry number, which for a complex and its clusters is that of its donors on the nearest ideal polyhedron, halved if it's chiral and its ligand isn't. A linear complex has the whole molecule's, if that is larger. Other forms, conformers and orbital degeneracy aren't counted. Solutes are at 1 mol/L, and water is the pure liquid.", "energies": "Final energies are single points by PySCF, in the def2-TZVPD basis with density fitting, in SMD's continuum of water at 25 °C, with SMD18's radii for Br and I and at least 2 Å for each metal. Elements past Kr have def2's scalar-relativistic core potentials, and there is no other relativity, no spin–orbit coupling and no counterpoise correction. The second continuum is C-PCM, with 1.2 times the van der Waals radii (1.32 Å for H, and at least 2.4 Å for metals) and no surface tensions. The values in a vacuum are on the same structures. There most ions with two or more negative charges don't bind their last electrons, which only the basis holds in. CCSD(T) is a composite estimate of its basis limit in a vacuum, with ωB97M-V's solvation energy added: Hartree–Fock in quadruple zeta, MP2's correlation extrapolated from triple and quadruple zeta (both by PySCF), and Psi4's DLPNO-CCSD(T) less its local MP2 in triple zeta, with its normal cut-offs, but for a tight one on pairs and looser ones on triples. The bases are jun-cc-pV(n+d)Z for H, B to F and Al to Cl, cc-pwCVnZ for the d block, and aug-cc-pwCVnZ less its highest diffuse shell for the heavier p block, with core potentials from Cu on. The d block's outer cores and the heavier p block's d shells are correlated, and other cores are frozen. On 14 small reactions of ours, the local approximation was 0.014 eV (0.6% of their mean size) from canonical CCSD(T) on average, and at most 0.04 eV (3%), and bound every complex a little too weakly.", "water": "With outer waters, a water molecule's chemical potential is the step from (H₂O)₁₂ to (H₂O)₁₃, by the means of about 16 searches of each. Without them, it's that of one molecule in the continuum, at 55.34 mol/L.", "properties": "Charges, spins and Wiberg's bond orders are of ωB97M-V's orbitals in SMD, in intrinsic atomic orbitals that are built on the free atoms' Hartree–Fock orbitals. The frontier levels are that calculation's too, where the lowest empty one is often a diffuse state, and the dipole is about the centre of mass.", "tests": "Of 464 species that were searched again with twice the starts, 13 came out over 14 kJ/mol lower with outer waters, which is 2.5 powers of ten in a constant, and 13 as much higher. The largest fall was 25 kJ/mol. Of 925 searches of outer waters on ions that had several, 1 ended over 25 kJ/mol above their middle one, or the lower of two. Such a stray is left out, but wouldn't be noticed in a complex with a ligand, which nearly always has only one. In 189 reactions with no outer waters, ωB97M-V/def2-QZVPPD was 2.9 kJ/mol from the main method on average (4.2% of their free energies' mean size). In 189 reactions with no outer waters, ωB97M-V by Psi4 was 0.9 kJ/mol from the main method on average (1.3% of their free energies' mean size).", "runs": "The runs below include those on rival forms, whose warnings needn't apply to the forms that are used."}, "results": [{"model": "with 12 outer waters", "equation": "[Ag(C₃H₄N₂)(OH)] + C₃H₃N₂⁻ ⇌ [Ag(C₃H₃N₂)₂]⁻ + H₂O", "known_error": "Against 553 binding constants that were measured, or follow from measured constants, ωB97M-V's values with 12 outer waters were 2.5 powers of ten off on average (50% of their mean size), with a mean error of +1.8. The other methods' average misses were: PBE0-D3(BJ) 3.3, r²SCAN-D4 2.9, CCSD(T) 2.5 (on 131). Between like-charged cases that differ only in the ion or the ligand, the 2741 changes were off by 67% of their measured mean size, and 92% of the 1754 of a power of ten or more had the right sign. Within one oxidation state, the 2708 changes were off by 67% of their measured mean size, and 92% of the 1736 of a power of ten or more had the right sign. The check of ωB97M-V, whose marks were 2 powers of ten, 50% and 85%, was missed. For the 270 with a ligand that we class, like this one, as binding by one donor, the mean error was +0.3, with a standard deviation of 1.9. For the 16 with this case's charges, the mean error was −0.1, with a standard deviation of 2.0. For the 23 with this ion, the mean error was +0.3, with a standard deviation of 2.7. For the 24 with this ligand, the mean error was +1.0, with a standard deviation of 1.2.", "scatter": "Independent searches of one solute's outer waters scatter by about 6 kJ/mol, which here is a standard deviation of about 1.5 in the value.", "log₁₀ K of binding": {"ωB97M-V": 5.1, "PBE0-D3(BJ)": 5.2, "r²SCAN-D4": 4.6, "CCSD(T)": 6.0}, "agreement": "The 4 methods agree in sign, and span 1.4, or 27% of ωB97M-V's value. They share the structures and the model of the water, whose errors aren't in that spread."}, {"model": "with no outer waters", "equation": "[Ag(C₃H₄N₂)(OH)] + C₃H₃N₂⁻ ⇌ [Ag(C₃H₃N₂)₂]⁻ + H₂O", "known_error": "Against 553 binding constants that were measured, or follow from measured constants, ωB97M-V's values with no outer waters were 9.3 powers of ten off on average (185% of their mean size), with a mean error of +9.3. The other methods' average misses were: PBE0-D3(BJ) 10.0, r²SCAN-D4 10.1, LC-ωPBE-D3(BJ) 10.4, CCSD(T) 9.1 (on 188). Between like-charged cases that differ only in the ion or the ligand, the 2741 changes were off by 121% of their measured mean size, and 93% of the 1754 of a power of ten or more had the right sign. Within one oxidation state, the 2708 changes were off by 120% of their measured mean size, and 93% of the 1736 of a power of ten or more had the right sign. The check of ωB97M-V, whose marks were 2 powers of ten, 50% and 85%, was missed. For the 270 with a ligand that we class, like this one, as binding by one donor, the mean error was +6.9, with a standard deviation of 5.1. For the 16 with this case's charges, the mean error was +8.7, with a standard deviation of 4.2. For the 23 with this ion, the mean error was +4.9, with a standard deviation of 3.1. For the 24 with this ligand, the mean error was +1.2, with a standard deviation of 1.1.", "log₁₀ K of binding": {"ωB97M-V": 8.5, "PBE0-D3(BJ)": 9.2, "r²SCAN-D4": 8.7, "LC-ωPBE-D3(BJ)": 8.6, "CCSD(T)": 9.4}, "agreement": "The 5 methods agree in sign, and span 0.9, or 11% of ωB97M-V's value. They share the structures and the model of the water, whose errors aren't in that spread.", "in_another_continuum": {"ωB97M-V in C-PCM": 10.8}}], "free_energy's_parts_kJ_per_mol": {"ωB97M-V energy in a vacuum": -206.1, "ωB97M-V SMD solvation": 140.9, "B3LYP-D4 nuclear motion, with spin and symmetry": 16.6, "total with no outer waters": -48.6, "ωB97M-V change to the model with outer waters": 19.5, "total with 12 outer waters": -29.1}, "species": [{"species": "[Ag(C₃H₄N₂)(OH)]", "spin": "singlet", "coordination_number": 2, "shape": "linear", "opposite_each_other": ["OH and ring N of C₃H₄N₂"], "bonds_to_the_centre": [{"donor": "ring N of C₃H₄N₂", "B3LYP-D4_lengths_Å": [2.095], "ωB97M-V_bond_orders": [0.28]}, {"donor": "OH", "B3LYP-D4_lengths_Å": [2.071], "ωB97M-V_bond_orders": [0.32]}], "ωB97M-V_charges_e": {"Ag": 0.64, "C₃H₄N₂": 0.17, "OH": -0.81}, "the_ligands'_movable_protons_are_on": {"ring N": 1}, "most_positive_proton": {"on": "N", "ωB97M-V_charge_e": 0.375, "B3LYP-D4_bond_length_Å": 1.019}, "ωB97M-V_levels_eV": {"highest filled": -9.249, "lowest empty": 0.822}, "ωB97M-V_dipole_D": 14.81, "ωB97M-V_SMD_solvation_energy_kJ_per_mol": -105.2, "CCSD_T1_diagnostic": 0.0152, "B3LYP-D4_zero_point_energy_kJ_per_mol": 222.5, "symmetry_number": 1, "searched": {"relaxations by the learned potential": 352, "constitutions ranked by DFT": 18, "forms that DFT began to relax": 12}, "its_clusters_with_outer_waters": [{"hydrogen_bonds_given_to_the_outer_waters": 2, "hydrogen_bonds_taken_from_them": 2, "ωB97M-V_charge_on_them_e": -0.13, "B3LYP-D4_bonds_to_the_centre_Å": {"ring N of C₃H₄N₂": [2.09], "OH": [2.078]}, "ωB97M-V_chemical_potential_less_that_with_no_outer_waters_kJ_per_mol": 4.5}]}, {"species": "C₃H₃N₂⁻", "spin": "singlet", "ωB97M-V_most_negative_donor's_charge_e": -0.58, "ωB97M-V_levels_eV": {"highest filled": -7.769, "lowest empty": 1.489}, "ωB97M-V_dipole_D": 1.73, "ωB97M-V_SMD_solvation_energy_kJ_per_mol": -265.9, "CCSD_T1_diagnostic": 0.0125, "B3LYP-D4_zero_point_energy_kJ_per_mol": 152.1, "symmetry_number": 2, "searched": {"relaxations by the learned potential": 132, "constitutions ranked by DFT": 1, "forms that DFT began to relax": 1}, "its_clusters_with_outer_waters": [{"hydrogen_bonds_given_to_the_outer_waters": 0, "hydrogen_bonds_taken_from_them": 4, "ωB97M-V_charge_on_them_e": -0.36, "ωB97M-V_chemical_potential_less_that_with_no_outer_waters_kJ_per_mol": 6.2}, {"hydrogen_bonds_given_to_the_outer_waters": 0, "hydrogen_bonds_taken_from_them": 4, "ωB97M-V_charge_on_them_e": -0.37, "ωB97M-V_chemical_potential_less_that_with_no_outer_waters_kJ_per_mol": -1.5}, {"hydrogen_bonds_given_to_the_outer_waters": 0, "hydrogen_bonds_taken_from_them": 4, "ωB97M-V_charge_on_them_e": -0.36, "ωB97M-V_chemical_potential_less_that_with_no_outer_waters_kJ_per_mol": -8.1}]}, {"species": "[Ag(C₃H₃N₂)₂]⁻", "spin": "singlet", "coordination_number": 2, "shape": "linear", "bonds_to_the_centre": [{"donor": "ring N of C₃H₃N₂", "B3LYP-D4_lengths_Å": [2.077, 2.078], "ωB97M-V_bond_orders": [0.32, 0.32]}], "ωB97M-V_charges_e": {"Ag": 0.6, "C₃H₃N₂, on average": -0.8}, "ωB97M-V_levels_eV": {"highest filled": -8.2, "lowest empty": 1.116}, "ωB97M-V_dipole_D": 2.34, "ωB97M-V_SMD_solvation_energy_kJ_per_mol": -199.4, "CCSD_T1_diagnostic": 0.0132, "B3LYP-D4_zero_point_energy_kJ_per_mol": 314.5, "symmetry_number": 2, "searched": {"relaxations by the learned potential": 220, "constitutions ranked by DFT": 8, "forms that DFT began to relax": 9}, "B3LYP-D4_harmonic_wavenumbers_cm⁻¹": "8 34 36 116 119 194 195 196 295 650 651 669 670 766 767 837 838 859 860 928 928 981 986 1088 1089 1110 1111 1203 1205 1254 1254 1308 1309 1352 1352 1495 1496 1508 1508 3214 3214 3220 3220 3245 3245", "B3LYP-D4_atoms_Å": "Ag 0.000 0.000 0.000; C -2.441 -3.453 -0.526; C -1.279 -2.739 -0.754; N -1.394 -1.538 -0.087; C -2.611 -1.582 0.509; N -3.282 -2.714 0.275; H -2.714 -4.444 -0.891; H -0.395 -2.994 -1.336; H -2.992 -0.762 1.120; C 3.088 2.863 0.663; C 2.407 1.711 1.007; N 1.399 1.533 0.081; C 1.518 2.581 -0.771; N 2.519 3.411 -0.465; H 3.944 3.323 1.159; H 2.565 1.014 1.828; H 0.853 2.716 -1.626", "its_clusters_with_outer_waters": [{"hydrogen_bonds_given_to_the_outer_waters": 0, "hydrogen_bonds_taken_from_them": 4, "ωB97M-V_charge_on_them_e": -0.34, "B3LYP-D4_bonds_to_the_centre_Å": {"ring N of C₃H₃N₂": [2.08, 2.081]}, "ωB97M-V_chemical_potential_less_that_with_no_outer_waters_kJ_per_mol": 13.9}], "the_first_cluster's_B3LYP-D4_atoms_Å": "Ag 0.000 0.000 0.000; C -2.404 -3.373 -1.022; C -1.179 -2.769 -0.816; N -1.414 -1.450 -0.478; C -2.754 -1.311 -0.490; N -3.398 -2.443 -0.809; H -2.629 -4.403 -1.295; H -0.172 -3.173 -0.896; H -3.259 -0.373 -0.256; C 3.194 2.511 1.298; C 2.551 1.292 1.246; N 1.414 1.449 0.478; C 1.414 2.743 0.100; N 2.469 3.427 0.564; H 4.122 2.783 1.800; H 2.816 0.337 1.695; H 0.635 3.182 -0.524; O 2.848 6.084 0.954; H 2.836 6.204 1.915; H 2.670 5.099 0.807; O -1.938 -3.926 2.233; H -2.879 -3.632 2.155; H -1.547 -3.649 1.386; O -4.596 -3.265 1.741; H -4.891 -4.197 1.587; H -4.350 -2.941 0.848; O 5.290 5.953 -0.266; H 4.456 6.113 0.246; H 5.016 5.257 -0.911; O 6.748 4.147 1.213; H 6.272 4.874 0.736; H 7.662 4.456 1.299; O -5.210 -5.917 1.267; H -4.285 -6.239 1.369; H -5.379 -5.901 0.295; O -5.903 -2.995 -1.672; H -5.955 -2.687 -2.589; H -4.981 -2.728 -1.354; O -2.533 -6.587 1.739; H -2.237 -5.660 1.918; H -2.058 -6.850 0.937; O 6.300 2.156 -0.638; H 7.081 2.067 -1.204; H 6.555 2.824 0.046; O 6.154 8.241 -1.526; H 7.043 8.406 -1.180; H 5.856 7.418 -1.067; O 4.318 3.796 -1.715; H 5.007 3.154 -1.423; H 3.614 3.703 -1.038; O -5.707 -5.704 -1.449; H -5.828 -4.727 -1.582; H -6.553 -6.101 -1.703"}], "run_times": ["a search by a learned potential (OrbMol-v2, with a cheap continuum), with single points and forces by B3LYP-D4 in C-PCM water in PySCF, 2 runs (15 to 18 atoms): 206 to 358 s each on 8 vCPUs (AMD EPYC).", "relaxation of the likeliest forms by B3LYP-D4 in C-PCM water, in PySCF, 3 runs (15 to 23 atoms): 184 to 563 s each on 8 vCPUs (AMD EPYC, Intel Xeon).", "a search by a learned potential (OrbMol-v2, with a cheap continuum), with single points by B3LYP-D4 in C-PCM water in PySCF, 2 runs (3 to 8 atoms): 18 to 59 s each on 8 vCPUs (AMD EPYC).", "relaxation of the likeliest forms by B3LYP-D4 in C-PCM water, in PySCF, 2 runs (3 to 8 atoms): 17 to 31 s each on 4 vCPUs (AMD EPYC).", "vibrations by B3LYP-D4 in C-PCM water, in PySCF, 3 runs (3 to 12 atoms): 5 to 550 s each on 4 vCPUs (AMD EPYC, Intel Xeon).", "def2-TZVPD single points in PySCF, in four functionals in SMD water, and in ωB97M-V also in C-PCM and a vacuum, 5 runs (3 to 17 atoms): 11 to 577 s each on 4 vCPUs (AMD EPYC).", "a search for forms with more bound waters by a learned potential (OrbMol-v2, with a cheap continuum), with single points by B3LYP-D4 in C-PCM water in PySCF, 2 runs (18 to 23 atoms): 108 to 157 s each on 8 vCPUs (AMD EPYC).", "a search of outer waters by a learned potential (OrbMol-v2, with a cheap continuum), 7 runs (44 to 56 atoms): 441 to 1,123 s each on 32 vCPUs (AMD EPYC, Intel Xeon).", "relaxation with outer waters by B3LYP-D4 in C-PCM water, in PySCF, 7 runs (44 to 56 atoms): 346 to 1,609 s each on 16 vCPUs (AMD EPYC, Intel Xeon).", "def2-TZVPD single points in PySCF, in three functionals in SMD water, 5 runs (44 to 51 atoms): 520 to 1,067 s each on 16 vCPUs (AMD EPYC).", "vibrations with outer waters by B3LYP-D4 in C-PCM water, in PySCF, 7 runs (44 to 53 atoms): 1,259 to 2,100 s each on 32 vCPUs (AMD EPYC, Intel Xeon).", "a search by a learned potential (OrbMol-v2, with a cheap continuum), with single points and forces by B3LYP-D4 in C-PCM water in PySCF (23 atoms): 356 s on 16 vCPUs (AMD EPYC).", "vibrations by B3LYP-D4 in C-PCM water, in PySCF (17 atoms): 249 s on 16 vCPUs (AMD EPYC).", "def2-TZVPD single points in PySCF, in three functionals in SMD water, 2 runs (53 to 56 atoms): 829 to 1,014 s each on 32 vCPUs (AMD EPYC, Intel Xeon)."]}